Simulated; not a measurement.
{"formula": "ScPuI4", "space_group": "P2/m", "property": "relaxed structure and formation energy", "method": {"name": "r²SCAN+rVV10", "program": "dft", "known_error": "On compounds of Pa to Cm in our tests, with or without rVV10, it missed over 50 measured formation enthalpies by 0.07 to 0.08 eV per atom and 147 volumes by 2.2% on average."}, "notes": ["A learned potential took the relaxation's first steps, and DFT finished it. No distortion of lower symmetry was looked for, except any that an order of spins or orbitals brings, so the crystal may be unstable against one.", "The values with spin–orbit coupling rest on a further run, with no atom moved and the spins started along c. All the others leave it out. With Pa to Cm we haven't tested the coupling's effect on the formation energy against measurement, and it can differ much between functionals and between programs.", "The hull is built from a list of measured and predicted phases of these elements, in the same method. Most of those were relaxed by a learned potential and then loosely by DFT, which in a few left the potential's cell as it was.", "In our tests the cohesive energies of 22 transition metals missed by 0.4 eV per atom on average, and a compound carries its elements' errors in proportion.", "In our tests the cohesive energies of Th to Cm missed by up to 1 eV per atom.", "The density takes Pu's mass number as 244.", "The states at the Fermi level are averaged over about 0.1 eV.", "A label such as I1 counts that element's sites, in the structure's order.", "Our list of phases has no other structure of this formula, so none was compared.", "A partly filled 5f shell has several states in r²SCAN, and a calculation can end in one that is up to 0.1 eV per atom above the lowest, with another gap and another ranking of the magnetic orders. In our tests, r²SCAN's volumes for metals with moments on plutonium ran from 6% too small to 10% too large.", "The moments on plutonium are the spins alone, without the orbital moment, which opposes the spin and is usually as large or larger. The real moments on plutonium, and their order, may be quite different, and in many such metals they vanish. With five 5f electrons plutonium's real moment is about 1 μB at most, and with six it is zero, so a larger spin here doesn't mean a larger real moment.", "Plutonium has no stable isotope, so this crystal is radioactive.", "DFT can miss strong correlation in the 5f bands of plutonium, so the real states at the Fermi level may be quite different.", "Without a U, r²SCAN+rVV10 can turn an insulating oxide or halide with moments into a metal.", "r²SCAN+rVV10 can give a metal moments that are too large, or that the real one lacks, and can choose the wrong order."], "caution": "Some of these results are doubtful; see the notes after them.", "values": {"formation_energy_eV_per_atom": -1.323, "energy_above_hull_meV_per_atom": 32, "cohesive_energy_eV_per_atom": 3.61, "band_gap_eV": 0.0, "states_at_fermi_level_per_eV_per_atom": 0.36, "unenhanced_sommerfeld_coefficient_mJ_per_K2_per_mol_of_atoms": 0.85, "density_g_per_cm3": 6.0, "volume_Å3_per_atom": 36.76, "magnetic_order": "antiferromagnetic", "kind_of_order_is_decided_in_this_method": false, "net_moment_μB_per_formula_unit": 0.0, "formation_energy_with_spin_orbit_eV_per_atom": -1.268, "band_gap_with_spin_orbit_eV": 0.0, "states_at_fermi_level_with_spin_orbit_per_eV_per_atom": 0.52, "dimensions_of_bonding": 2, "is_polar": false, "nearest_neighbours_Å": {"Sc–I": 2.99, "Pu–I": 3.13}, "neighbours": {"Sc": "6 I (4 at 2.99 and 2 at 3.00 Å) [ScI₆ octahedron, angles 84 to 96°]", "Pu": "6 I (2 at 3.13 and 4 at 3.15 Å) [PuI₆ octahedron, angles 84 to 96°]", "I1": "1 Sc at 3.00 Å and 2 Pu at 3.15 Å", "I2": "2 Sc at 2.99 Å and 1 Pu at 3.13 Å"}, "lowest_mixture_of_other_formulas": [{"formula": "PuI2", "space_group": "I4/mmm", "share_of_atoms": 0.5, "formation_energy_eV_per_atom": -1.401, "structure_is_by_analogy": true}, {"formula": "Sc12I25", "space_group": "P-1", "share_of_atoms": 0.493, "formation_energy_eV_per_atom": -1.326, "structure_is_from": "the Materials Project"}, {"formula": "Sc", "share_of_atoms": 0.007}], "energy_above_that_mixture_meV_per_atom": 32}, "structure": {"cell": {"a": 7.263, "b": 4.195, "c": 7.592, "beta": 107.51}, "sites": [["Sc", "1a", 0, 0, 0], ["Pu", "1e", 0.5, 0.5, 0], ["I", "2m", 0.2326, 0, 0.7338], ["I", "2n", 0.2301, 0.5, 0.2524]], "relaxed_in": "r²SCAN+rVV10", "before_relaxation": {"source": "a calculated one from the Alexandria database", "space_group": "P2/m", "cell": {"a": 7.353, "b": 4.218, "c": 8.047, "beta": 106.61}, "sites": [["Sc", "1a", 0, 0, 0], ["Pu", "1e", 0.5, 0.5, 0], ["I", "2m", 0.2375, 0, 0.7533], ["I", "2n", 0.2248, 0.5, 0.2356]]}}, "notes_on_the_results": {"notes": ["Through its 6 I, Sc shares edges with 2 Sc and 4 Pu. Through its 6 I, Pu shares edges with 4 Sc and 2 Pu.", "The strongest bonds, judged by their lengths, form layers, and the shortest contact between those is I–I at 4.10 Å.", "The formation energy is relative to hcp Sc (ferromagnetic in r²SCAN+rVV10, unlike the real metal; the moments lower that metal by about 40 meV per Sc atom), distorted δ-Pu (not its usual form, antiferromagnetic in r²SCAN+rVV10, unlike the real metal) and solid I₂.", "The magnetic order is undecided, since the lowest states are too close to rank with confidence.", "Spin–orbit coupling's change in the states at the Fermi level is so large that it may come from a sharp peak in the density of states, and is then unreliable."]}, "run_times": {"relaxation_and_ground_state": ["The learned potential PET-OMat, first guess at the structure, which DFT may not use (6 atoms): 6 s on 4 vCPUs (AMD EPYC).", "r²SCAN+rVV10 single point, 6 runs (6 atoms, spin-polarised): from 72 s (140 k-points, light settings) to 4.7 min (120 k-points, light settings) on 4 vCPUs (Intel Xeon), summing to 13 min.", "r²SCAN+rVV10 single point, 11 runs (spin-polarised, light settings): from 21 s (12 atoms, 70 k-points) to 2.2 min (24 atoms, 32 k-points) on 16 vCPUs, summing to 9.9 min.", "r²SCAN+rVV10 relaxation, 5 runs (spin-polarised): from 94 s (6 atoms, 384 k-points, 5 steps) to 6.2 min (12 atoms, 224 k-points, 3 steps) on 16 vCPUs, summing to 20 min.", "r²SCAN+rVV10 single point with band energies (12 atoms, 224 k-points, bands at 177 k-points, spin-polarised): 4.7 min on 16 vCPUs (Intel Xeon).", "r²SCAN+rVV10 single point with density of states (12 atoms, 40 k-points, 320-point k-mesh for the density of states, spin-polarised): 81 s on 16 vCPUs (Intel Xeon).", "r²SCAN+rVV10+SOC single point with density of states (12 atoms, 40 k-points, 320-point k-mesh for the density of states): 8.9 min on 16 vCPUs (Intel Xeon).", "Together these used 13 vCPU-hours."]}}